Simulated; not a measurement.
{"formula": "Cs3Ag2NpBr9", "space_group": "P-3m1", "property": "orbital make-up of the electronic states", "method": {"name": "r²SCAN+U (U = 1 eV on Np), with Löwdin's projections of the states", "program": "dft", "known_error": "We haven't tested it with a U on an f shell, and without a U another choice of orbitals often changes a share by 10 to 60% of itself, and typically moves a centre by 0.1 eV, or by 0.3 for an early metal's d and 0.7 for a metal's p."}, "notes": ["The DFT code projects the states on free atoms' orbitals, made orthogonal by Löwdin's method, and our own script averages over energy, so counts and shares are approximate.", "A shell's centre is the mean energy of the middle 80% of its filled states, over all its element's atoms, and its marks are the means around their 10% and 90% points. Its count includes its share of the bonds, so a formally empty shell has one too.", "Energies are from the valence-band top, and states are counted down to −12 eV, or −17 for Cs 5p, Np 6d and Br 4p. A shell may have gaps between its marks, so its centre is a mean and needn't be a level. Weight in a distant band can pull a mark far out, and the centre too.", "The U lowers the filled states of the shell that it acts on and raises the empty ones, so these figures depend on its size.", "In reality the 5f states of Np are much changed by spin–orbit coupling and by correlation, which are left out, so their figures are only a rough guide.", "The shares of the highest filled and the lowest empty state are means over any states that are degenerate with them. Those within 0.3 eV can differ, since a flatter band nearby can outweigh that state.", "The rest of the states lies in shells that aren't named, such as most elements' outer s, or in no orbital, as between the atoms. Most metals' empty p shells aren't projected on, so their neighbours' counts and shares take in part of that weight.", "The empty d shell of Cs isn't projected on, so the other atoms' shares take in part of that weight.", "The d shell of Np is wide enough to take in part of the neighbours' states, so its weight in the filled states can be too high.", "These states are calculated without spin–orbit coupling, which would split Br 4p and Cs 5p.", "The remaining notes are on the crystal's structure and ground state.", "The ground state's moments on neptunium are the spins alone, without the orbital moments that spin–orbit coupling brings. The real moments on neptunium, and their order, may be quite different, or they may vanish.", "With spin–orbit coupling a gap in r²SCAN+U is usually too narrow, so it needn't be nearer the real one than the gap without.", "r²SCAN+U can choose the wrong magnetic order, or give one to a crystal that really has none."], "caution": "The crystal's structure or ground state is in some doubt; see the notes after the results.", "values": {"filled_shells": {"Cs 5p": {"electrons_per_atom": 6.0, "centre_eV": -7.92, "lower_mark_eV": -8.0, "upper_mark_eV": -7.8}, "Ag 4d": {"electrons_per_atom": 9.9, "centre_eV": -2.56, "lower_mark_eV": -3.8, "upper_mark_eV": -1.1}, "Np 6d": {"electrons_per_atom": 2.2, "centre_eV": null, "lower_mark_eV": null, "upper_mark_eV": -2.6}, "Np 5f": {"electrons_per_atom": 3.9, "centre_eV": -2.3, "lower_mark_eV": -3.1, "upper_mark_eV": -1.5}, "Br 4p": {"electrons_per_atom": 5.5, "centre_eV": -2.56, "lower_mark_eV": -4.0, "upper_mark_eV": -1.2}}, "shares_within_0.3_eV_of_the_valence_band_top_percent": {"Br 4p": 58, "Ag 4d": 34, "Np 5f": 5, "Np 6d": 1, "the rest": 2}, "shares_within_0.3_eV_of_the_conduction_band_bottom_percent": {"Np 5f": 80, "Br 4p": 16, "Ag 4d": 2, "the rest": 2}, "shares_of_the_highest_filled_state_percent": {"Br 4p": 62, "Ag 4d": 34, "Np 5f": 3, "the rest": 2}, "shares_of_the_lowest_empty_state_percent": {"Np 5f": 85, "Br 4p": 12, "Ag 4d": 1, "the rest": 3}}, "structure": {"cell": {"a": 7.98, "c": 9.837}, "sites": [["Cs", "1a", 0, 0, 0], ["Cs", "2d", "1/3", "2/3", 0.2929], ["Ag", "2d", "1/3", "2/3", 0.8539], ["Np", "1b", 0, 0, 0.5], ["Br", "3e", 0.5, 0, 0], ["Br", "6i", 0.1649, 0.8351, 0.6617]], "relaxed_in": "r²SCAN+U (U = 1 eV on Np)", "starting_structure": "a calculated one from the Alexandria database"}, "ground_state": {"method": "r²SCAN+U", "program": "dft", "energy_above_hull_meV_per_atom": 25, "magnetic_order": "antiferromagnetic"}, "notes_on_the_results": {"notes": ["Part of Np 6d lies far down, among the s bands, which pull its lower mark down to −15.1 eV, and can pull its centre too, which comes out at −5.17 eV, so neither is given as a value.", "The highest energy at which Cs 5p holds most of the states is −7.79 eV, and the next band begins 2.90 eV above that.", "The remaining notes are on the crystal's structure and ground state.", "The electrons with a U may settle in several states, and this is the lowest that a search found in this cell.", "The ground state's band edges weren't searched for again with spin–orbit coupling, so its gap with that may be too wide."]}, "run_times": {"this_property": ["r²SCAN+U single point with density of states (30 atoms, 5×5×5 k-mesh, 8×8×8 k-mesh for the density of states, spin-polarised): 13 min on 16 vCPUs (Intel Xeon)."]}}